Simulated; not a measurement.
{"formula": "K3Tl3MnBr8", "space_group": "R-3m", "property": "magnetocrystalline anisotropy and orbital moments", "method": {"name": "r²SCAN with spin–orbit coupling, in the projected form, by second variation", "program": "dft", "known_error": "On insulators with first-row d³ or high-spin d⁵ ions in our tests, it missed the measured anisotropy by up to 0.35 meV per magnetic atom. On eight of those in the DFT code, second variation missed by up to 0.13 meV, which was half of that crystal's measured value, and gave the wrong sign for one with a tiny anisotropy. r²SCAN has no unique form for spins that can tilt. On 60 random magnets with small cells, in the DFT code but with older PAW data and coarser k-meshes, the spin–orbit part in its multicollinear form, which we trust less, differed from the projected form's by a median of 21%, and had the other sign for 6. In the projected form, second variation came within 10% of self-consistent runs for 56 of the 58 of those that had both."}, "notes": ["These values belong to the calculated collinear order, which may well not be the real one, and another order would have others.", "With so heavy an element, second variation can be a third off a self-consistent result.", "The anisotropy is for 0 K, and includes the dipolar energy. We haven't tested the orbital moments against measurements.", "The remaining notes are on the crystal's structure and ground state.", "In our tests on five chlorides and bromides, the gap in r²SCAN with a U was up to 1.5 eV too narrow.", "With spin–orbit coupling a gap in r²SCAN+U+rVV10 is usually too narrow, so it needn't be nearer the real one than the gap without.", "r²SCAN+U+rVV10 can choose the wrong magnetic order, or give one to a crystal that really has none."], "caution": "Some of these results are doubtful; see the notes after them.", "values": {"anisotropy_constant_MJ_per_m3": 0.0026, "anisotropy_energy_meV_per_magnetic_atom": 0.009, "easy_axis": "c", "direction_is_clear_of_the_known_error": false, "spin_magnetisation_T": 0.11, "orbital_moments_μB": {"spins along c": {"Mn": 0.012}, "spins along a": {"Mn": 0.012}}}, "structure": {"cell": {"a": 9.133, "c": 22.776}, "sites": [["K", "9d", 0.5, 0, 0.5], ["Tl", "9e", 0.5, 0, 0], ["Mn", "3b", 0, 0, 0.5], ["Br", "6c", 0, 0, 0.2473], ["Br", "18h", 0.1416, 0.8584, 0.5693]], "relaxed_in": "r²SCAN+U+rVV10 (U = 1.7 eV on Mn)", "starting_structure": "a calculated one from the Alexandria database"}, "ground_state": {"method": "r²SCAN+U+rVV10", "program": "dft", "energy_above_hull_meV_per_atom": 41, "magnetic_order": "ferromagnetic", "kind_of_order_is_decided_in_this_method": false}, "notes_on_the_results": {"notes": ["Spin–orbit coupling is added to the collinear state by second variation. In r²SCAN the spin moments within atomic spheres are Mn 4.56 μB. This calculation leaves out the U, so its moments and gap differ from the ground state's. Without spin–orbit coupling, and on a rough k-mesh, the gap is about 3.7 eV.", "The easy axis comes out as c. Spins at right angles to it, along a, cost 0.0090 meV per magnetic atom more, so K = 0.0026 MJ/m³. K is less than semilocal functionals usually miss by in an insulator, so which direction is easier isn't settled.", "In meV per magnetic atom, the energy along a less that along c is made of +0.0090 from spin–orbit coupling in second variation and +0.0000 from the dipolar fields between the atoms (without a sample's shape). Half the change in each element's spin–orbit energy is K +0.0000, Tl −0.0023, Mn +0.0095, Br +0.0004. That splits what two elements cause together equally between them, and would add up to the first part if second order were exact.", "Orbital moments are means over a site's atoms, projected on orthogonalised (Löwdin) atomic orbitals, in second variation, and positive where parallel to the atom's spin.", "The anisotropy field 2|K|/M would be 0.062 T and the hardness 0.54, but no field, magnetic hardness or energy product is given as a value, since K's sign isn't settled.", "The dipolar part is summed over the spin density of the run without spin–orbit coupling. It leaves out each atom's field on itself, taking an atom to be all the points that lie nearest to it. With touching spheres as the atoms, it would be +0.0001 meV per magnetic atom, in place of +0.0000.", "In its projected form, r²SCAN sees the spin density only along the direction that is being tested, so a tilt of the spins away from that direction has no exchange field.", "The finest k-mesh has 128 points, with a smearing of 0.05 eV. The directions are compared by their free energies at that smearing. The PAW data and the cutoff, of 528 eV, are the defaults of the DFT code.", "The remaining notes are on the crystal's structure and ground state.", "The magnetic order is undecided, since the lowest states are too close to rank with confidence. The spins lie 9.1 Å or more apart and hardly couple, so they would be paramagnetic at all but the lowest temperatures."]}, "run_times": {"this_property": ["r²SCAN single point (15 atoms, 16 k-points, spin-polarised): 22 s on 4 vCPUs (Intel Xeon).", "NumPy and SciPy, dipolar sum over the spin density: 32 s on 4 vCPUs (Intel Xeon).", "r²SCAN single point with force-theorem magnetic anisotropy, continued from the converged state, 2 runs (15 atoms, 16 k-points, spin-polarised): 77 s and 2.6 min (128-point k-mesh for the non-self-consistent bands) on 4 vCPUs (Intel Xeon).", "Together these used 19 vCPU-minutes."]}}